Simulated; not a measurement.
{"formula": "RbIrTeO6", "space_group": "P312", "property": "effective masses", "method": {"name": "r²SCAN without spin–orbit coupling or phonons, as the bare bands' conductivity masses, averaged over each edge's carriers at 300 K", "program": "The DFT code and BoltzTraP2 26.3.1"}, "notes": ["A carrier's mass is the harmonic mean over directions.", "The distance to the next band is the least at one k-point, among the states within 0.1 eV of the edge.", "The moments are held in their order, which a real crystal may have lost at 300 K. Another order, even of nearly the same energy, can halve or double a heavy mass.", "Values are capped at 50 mₑ. A heavier mass is only rough, and the interpolation's noise can make it far too light.", "The remaining notes are on the crystal's structure and ground state.", "The ground state's two gaps alone don't show whether spin–orbit coupling has inverted the bands.", "With spin–orbit coupling a gap in r²SCAN is usually too narrow, unless the bands are inverted, so it needn't be nearer the real one than the gap without.", "The magnetic orders were compared without spin–orbit coupling, which is strong on Ir, and can change which is lowest.", "r²SCAN can choose the wrong magnetic order, or give one to a crystal that really has none."], "caution": "Some of these results are doubtful; see the notes after them.", "values": {"electron_mass_mₑ": 35, "electron_masses_by_direction_mₑ": {"in the ab plane": 23, "along c": "over 50"}, "electron_density_of_states_mass_mₑ": 28, "effective_density_of_conduction_states_at_300_K_per_cm3": 3.8e+21, "distance_to_the_next_conduction_band_of_its_spin_eV": 0.0, "hole_mass_mₑ": 2.1, "hole_masses_by_direction_mₑ": {"in the ab plane": 1.4, "along c": "over 50"}, "hole_density_of_states_mass_mₑ": 4.2, "effective_density_of_valence_states_at_300_K_per_cm3": 2.2e+20, "distance_to_the_next_valence_band_of_its_spin_eV": 0.3}, "structure": {"cell": {"a": 5.235, "c": 6.347}, "sites": [["Rb", "1a", 0, 0, 0], ["Ir", "1d", "1/3", "2/3", 0.5], ["Te", "1f", "2/3", "1/3", 0.5], ["O", "6l", -0.0015, 0.3856, 0.6727]], "relaxed_in": "r²SCAN", "starting_structure": "a calculated one from the Alexandria database"}, "ground_state": {"method": "r²SCAN", "program": "dft", "energy_above_hull_meV_per_atom": 19, "magnetic_order": "antiferromagnetic", "kind_of_order_is_decided_in_this_method": false}, "notes_on_the_results": {"notes": ["Spin–orbit coupling, which is left out, takes much of r²SCAN's gap, so the real masses may be far from these, and even several times lighter.", "Electrons: 23.1 mₑ in the ab plane and 40000 along c, with a harmonic mean of 34.7. Their density-of-states mass, with all bands and valleys, is 28.3 mₑ. At the edge's own wavevector, the next band of its spin lies 0.20 eV higher. Among the states within 0.1 eV of the edge, that vertical distance falls to zero.", "Holes: 1.37 mₑ in the ab plane and 20000 along c, with a harmonic mean of 2.06. Their density-of-states mass, with all bands and valleys, is 4.19 mₑ. At the edge's own wavevector, the next band of its spin lies 0.45 eV lower. Among the states within 0.1 eV of the edge, that vertical distance falls to about 0.30 eV.", "The gap of these bands, 0.53 eV, is well under HSE06's, 1.66, but HSE06 can overstate the gaps of such compounds, so either may be the nearer.", "The real crystal may be a metal, without these band edges.", "The magnetic cell is twice as large as the crystal's primitive cell. That folds the bands, so the next band can be the same one, brought from another wavevector.", "The remaining notes are on the crystal's structure and ground state.", "The magnetic order is undecided, since the lowest states are too close to rank with confidence.", "Without a U, the gap in r²SCAN of a compound with moments on an open d shell can be several times too narrow.", "By the formula's charges, its Ir has four 5d electrons, and in an octahedron spin–orbit coupling usually leaves such an ion with no moment (J = 0). So the real crystal may well have no moments on Ir, and no order of them. In our tests K₂OsBr₆ and Ba₂YIrO₆ kept their moments even with the coupling, though both are really non-magnetic (Warzanowski et al., doi:10.1103/PhysRevB.108.125120, 2023; and Hammerath et al., arXiv:1707.06027, 2017)."], "on_the_method": {"known_error": "We have no test on magnets or on bands as narrow as its electrons', whose masses depend strongly on the functional, and whose real carriers often hop as small polarons."}}, "run_times": {"this_property": ["r²SCAN single point with band energies, 6 runs (18 atoms, 147 k-points, spin-polarised): from 17 s (bands at 8 k-points) to 3.0 min (bands at 320 k-points) on 16 vCPUs (Intel Xeon), summing to 7.2 min.", "BoltzTraP2, band interpolation and Boltzmann transport (18 atoms, 10 bands, 134 irreducible k-points): 7 s on 4 vCPUs (Intel Xeon).", "Together these used 1.9 vCPU-hours."]}}